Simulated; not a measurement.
{"subject": "Segregation of F as an interstitial to the (131) twin boundary of TiSi2 (C54)", "series": ["Guests as interstitials at the (131) twin boundary of TiSi2 (C54), in which the guest changes", "F as an interstitial at the grain boundaries of TiSi2 (C54), in which the boundary changes"], "method": "Plane-wave PAW r²SCAN, at a cutoff of 570 eV, with no spin–orbit coupling, zero-point energy or entropy. The periodic cell has 144 sites and one guest for every 0.73 nm² of the boundary, 8.3 Å from its images. Its size is fixed, and its second boundary, whose atoms are held, is 13.7 Å away. The learned potential PET-MAD proposed forms at the boundary from 66 starts. r²SCAN relaxed 6 of those forms, mostly the likeliest to be lowest. The perfect crystal, in a cell of 96 sites, was searched likewise. The potential also started the guest on the host's sites, with that atom pushed into a hole or onto the face, and in further holes. Forms that DFT found lower from those are included. Throughout, the perfect crystal included, the guest is an added atom. It may prefer another sort of site, which isn't compared here. A guest beside a vacancy wasn't tried, and a large one may lie lower there. Relaxations ran to 0.015 eV/Å, looser than the program's default, on 5 k-points with a Gaussian smearing of 0.25 eV. Each energy is a single point on 27 k-points, at a smearing of 0.15 eV, with a search for lower electronic states, extrapolated to no smearing. In those the program solves a few k-points and interpolates to the rest, which isn't its default, and the search's trials take a coarser mesh. The other cells' meshes are about as dense. The other methods are such single points on r²SCAN's lowest structures, scaled to their own volume of TiSi2: PBEsol (510 eV, lengths × 0.996) and RPBE (510 eV, lengths × 1.0114). Neighbours are an element's atoms up to 1.25 times as far as its nearest. A segregation energy is a form's energy less that of the guest's lowest form in the perfect crystal, so a negative one means that the boundary binds it. Whether the guest would dissolve or precipitate isn't tested.", "known_errors": "In our tests on 6 cases in conducting compounds, twice the area moved the lowest segregation energy by 0.03 eV on average (3% of the mean size, and at most 0.05 eV), and the change in the work of separation by 0.02 eV on average (2% of the mean size, and at most 0.03 eV). Harder searches on other potentials found a form over 0.05 eV lower, in the bulk or at the boundary, in 1 of 20 random cases, and on the faces in 1 of 20. The wider cells were of NiAl, RuAl and TiN, the searches were in those, ZrN and TaN, and neither had a silicide or an antisite. An added guest in a conducting compound has many forms. ", "lab_check": "Too few measurements could be compared to pass or fail our segregation energies in conducting compounds. Against the only one, a loosely measured free energy in NiAl, r²SCAN bound the guest too strongly, by 438% of the measured size.", "clean_boundary": {"method": "r²SCAN", "crystal": "C54", "disorientation_deg": 66.71, "energy_J_m2": 0.543, "excess_volume_A": -0.03, "work_of_separation_J_m2": 3.09, "roomiest_hole_radius_A": 1.89, "roomiest_hole_radius_in_the_bulk_A": 1.74, "repeat_in_coincidence_cells": 1, "found_by": "A search of 1,175 trials on interatomic potentials, ranked by the learned PET-MAD, varied the grains' slide, the boundary's number of atoms and its repeat, at the crystal's composition. r²SCAN relaxed the lowest candidates, and this is the lowest of those that ended soundly, or the simplest that ties with it."}, "in_the_perfect_crystal": [{"form": "interstitial", "r²SCAN": {"nearest_site_of_the_clean_cell_A": 1.02, "guest_to_neighbours_A": {"Si": [1.73], "Ti": [1.97, 2.13]}, "guest_Voronoi_volume_A3": 11.0, "largest_move_of_the_host_A": 0.84, "guest_Bader_charge_e": -0.95}}, {"form": "interstitial", "r²SCAN": {"nearest_site_of_the_clean_cell_A": 1.15, "guest_to_neighbours_A": {"Si": [1.77, 2.12], "Ti": [2.27, 2.3]}, "guest_Voronoi_volume_A3": 11.3, "largest_move_of_the_host_A": 0.8, "guest_Bader_charge_e": -0.98, "above_the_lowest_eV": 0.03}}], "at_the_boundary": [{"form": "interstitial, 0.5 Å from the plane", "such_places_per_nm2": 2.74, "r²SCAN": {"nearest_site_of_the_clean_cell_A": 1.43, "guest_to_neighbours_A": {"Si": [1.83], "Ti": [2.08, 2.09]}, "guest_Voronoi_volume_A3": 11.0, "largest_move_of_the_host_A": 0.5, "guest_Bader_charge_e": -0.94, "segregation_energy_eV": -1.0}}, {"form": "interstitial, 1.4 Å from the plane", "such_places_per_nm2": 2.74, "r²SCAN": {"nearest_site_of_the_clean_cell_A": 0.98, "guest_to_neighbours_A": {"Si": [1.8], "Ti": [2.05, 2.07]}, "guest_Voronoi_volume_A3": 11.1, "largest_move_of_the_host_A": 0.85, "guest_Bader_charge_e": -0.94, "segregation_energy_eV": -0.67}}, {"form": "interstitial, 0.5 Å from the plane", "such_places_per_nm2": 2.74, "r²SCAN": {"nearest_site_of_the_clean_cell_A": 1.07, "guest_to_neighbours_A": {"Ti": [2.0, 2.03, 2.05], "Si": [2.21]}, "guest_Voronoi_volume_A3": 12.0, "largest_move_of_the_host_A": 1.35, "guest_Bader_charge_e": -0.86, "segregation_energy_eV": -0.63}}, {"form": "interstitial, 1.8 Å from the plane", "such_places_per_nm2": 2.74, "r²SCAN": {"nearest_site_of_the_clean_cell_A": 0.93, "guest_to_neighbours_A": {"Si": [1.77], "Ti": [2.11, 2.15]}, "guest_Voronoi_volume_A3": 11.8, "largest_move_of_the_host_A": 1.14, "guest_Bader_charge_e": -0.94, "segregation_energy_eV": -0.49}}, {"form": "interstitial, 0.4 Å from the plane", "such_places_per_nm2": 2.74, "r²SCAN": {"nearest_site_of_the_clean_cell_A": 1.16, "guest_to_neighbours_A": {"Si": [1.74], "Ti": [2.05, 2.24]}, "guest_Voronoi_volume_A3": 11.4, "largest_move_of_the_host_A": 0.58, "guest_Bader_charge_e": -0.96, "segregation_energy_eV": -0.48}}, {"form": "interstitial, 0.4 Å from the plane", "such_places_per_nm2": 2.74, "r²SCAN": {"nearest_site_of_the_clean_cell_A": 1.09, "guest_to_neighbours_A": {"Si": [1.78], "Ti": [2.08, 2.1, 2.3]}, "guest_Voronoi_volume_A3": 10.8, "largest_move_of_the_host_A": 0.77, "guest_Bader_charge_e": -0.95, "segregation_energy_eV": -0.39}}], "lowest_form": {"segregation_energy_eV": {"r²SCAN": -1.0, "PBEsol": -1.05, "RPBE": -0.98}, "agreement": "The methods agree on the sign. In r²SCAN, PBEsol and RPBE the boundary binds the guest. They span 0.07 eV, or 7% of the largest."}, "cohesion": {"method": "The cell is parted at the weakest cut that was found for the clean boundary (others may be as weak) by 13 Å of vacuum, with a dipole correction, and relaxed. The change in the work of separation is the guest's energy on the faces less that in its lowest form at the boundary (Rice and Wang's measure), so a positive one strengthens it and a negative one embrittles it. This is ideal brittle parting, with no plasticity, and it matters only as far as the guest gathers there. r²SCAN relaxed 5 of the potential's forms on the faces.", "lab_check": "Too few measurements could be compared to pass or fail our changes to cohesion in conducting compounds. r²SCAN had the right sign for 0 of 2 guests that mechanical tests find to strengthen NiAl's boundaries, or for 2 of 2 with the guest left where the cut finds it. No other compound was checked.", "with_the_guest_in_its_lowest_form_on_or_just_under_either_face": {"form": "added, 1.0 Å beyond the outermost plane of a face that ends in Si and Ti, with an atom of Si pushed out of its site", "r²SCAN": {"site_without_the_guest": {"neighbours": "4 Ti at a mean 2.64 Å and 5 Si at a mean 2.84 Å"}, "guest_to_the_pushed_atom_A": 3.53, "guest_off_that_site_A": 1.86, "guest_to_neighbours_A": {"Ti": [1.98, 2.01]}, "largest_move_of_the_host_but_for_the_pushed_atom_A": 0.19, "guest_Bader_charge_e": -0.76, "change_in_work_function_eV": 0.47, "segregation_energy_eV": -4.7}, "change_in_work_of_separation_eV_per_guest": {"r²SCAN": -3.7, "PBEsol": -3.42, "RPBE": -3.73}, "at_this_coverage": {"r²SCAN": {"J_m2": -0.81, "percent_of_the_clean_work": -26.2}}, "agreement": "The methods agree on the sign. In r²SCAN, PBEsol and RPBE it lowers the work of separation of the boundary. They span 0.31 eV, or 8% of the largest."}, "with_the_guest_left_where_that_cut_finds_it": {"form": "added, 1.2 Å beyond the outermost plane of a face that ends in Si and Ti", "r²SCAN": {"guest_to_neighbours_A": {"Si": [1.74], "Ti": [2.26]}, "largest_move_of_the_host_A": 0.34, "guest_Bader_charge_e": -0.89, "change_in_work_function_eV": 0.01, "segregation_energy_eV": -3.59}, "change_in_work_of_separation_eV_per_guest": {"r²SCAN": -2.58, "PBEsol": -2.69, "RPBE": -2.76}, "at_this_coverage": {"r²SCAN": {"J_m2": -0.57, "percent_of_the_clean_work": -18.3}}, "agreement": "The methods agree on the sign. In r²SCAN, PBEsol and RPBE it lowers the work of this parting, which isn't the easiest. They span 0.18 eV, or 7% of the largest."}}, "structure": {"about": "The lowest form at the boundary, relaxed in r²SCAN, in Å, from the guest outwards. The boundary is normal to z.", "cell": [[6.264, 7.484, 0.0], [-3.506, 7.484, 0.0], [0.0, 0.0, 27.433]], "atoms": "F 0.00 0.00 0.00; Si -0.99 0.48 -1.46; Ti 1.51 -0.24 -1.40; Ti -1.14 0.77 1.58; Si 1.39 1.52 1.24; Si -0.01 -1.75 1.68; Si 0.16 -2.56 -0.97; Si 0.29 2.45 -1.41; Si -2.43 -1.39 0.99; Si 2.49 -1.37 0.97; Ti 1.33 -0.30 3.17; Ti -2.20 2.62 -0.85; Ti -1.02 -1.42 -3.10; Ti -3.40 -0.22 -1.36; Si -2.30 -2.68 -1.25; Si 0.24 0.72 -3.71; Ti 2.69 2.62 -0.81; Ti 0.19 3.73 0.93; Si 2.58 -2.66 -1.21; Si -3.59 1.27 0.91; Si 0.09 2.19 3.34; Si 3.93 0.24 -1.01; Ti -1.18 -3.79 0.91; Si -1.10 -0.69 3.87; Ti 3.76 0.81 1.50; Si -2.34 1.13 -3.32; Si 2.66 1.12 -3.17; Si 1.44 -1.80 -3.72; Si 2.70 3.47 1.61; Si 1.28 -4.25 1.66; Ti -3.55 -0.30 3.18; Si -2.32 1.84 3.79; Si -2.35 -2.75 3.26; Si 2.51 -2.76 3.18; Si 2.59 1.86 3.74; Si 0.14 -3.87 -3.12; Ti 0.07 -3.22 3.82; Ti -0.92 3.22 -3.71; Si 1.53 3.63 -3.13; Si 1.55 5.01 -0.93; Si -3.47 -1.77 -3.71; Si 3.78 -0.70 3.83; Si -1.12 -5.19 -1.40; Si 0.16 0.69 5.52; Si -2.20 -0.40 -5.40; Ti 1.44 4.31 3.78; Ti 1.51 2.10 -5.40; Si 1.32 -1.84 5.55; Si 2.69 -0.38 -5.37; Ti 0.25 -0.78 -5.97; Ti -2.30 -4.25 -3.71; Si 1.40 5.90 1.46; Si -1.03 -2.91 -5.45; Si -0.93 1.69 -6.03; Si -1.25 -5.31 3.25; Ti -1.02 3.16 5.53; Ti -2.28 0.29 6.09; Si -1.12 -2.19 6.06; Ti 2.61 0.30 6.06; Ti 0.36 6.08 -3.06; Si -3.57 -1.84 5.56; Si 1.43 2.78 6.11; Si 1.41 -3.25 -5.94; Si 0.34 4.58 -5.43; Si 3.95 1.70 -6.03; Ti -2.40 -4.33 5.52; Ti 0.12 -5.39 -5.43; Si 0.04 -4.72 6.12; Si -1.20 -6.74 -3.71; Si 2.79 4.23 -5.94; Ti 0.15 -0.83 7.80; Si 1.52 0.56 -7.72; Si 0.26 5.31 6.04; Si -1.02 1.64 7.84; Ti -2.21 -1.91 -7.70; Si 0.35 3.10 -7.66; Si -0.92 0.22 -8.22; Ti 2.67 -1.91 -7.69; Si -3.37 0.56 -7.73; Si 1.32 -3.30 7.75; Si 1.43 1.30 8.33; Si 0.23 -2.30 -8.26; Si -2.29 -1.23 8.40; Si -1.21 -6.80 5.49; Si 2.59 -1.22 8.39; Si 3.87 1.64 7.83; Si -1.04 -4.39 -7.67; Ti -2.10 2.71 -8.24; Ti 2.78 2.71 -8.24; Si -3.45 1.29 8.33; Si 3.96 0.23 -8.22; Ti 1.62 6.71 -5.98; Ti 0.26 3.78 8.36; Si 2.70 4.18 7.75; Ti -1.12 -3.71 8.37; Si 1.61 5.18 -8.26; Si 1.50 -0.92 -9.92; Si -1.03 0.17 10.06; Ti 0.34 1.57 -9.99; Si 0.17 -2.35 10.09; Ti 1.53 6.65 7.80; Si -3.39 -0.93 -9.93; Ti -2.19 2.65 10.05; Ti -0.94 -1.32 -10.59; Ti 2.70 2.65 10.05; Ti 1.42 -0.21 10.67; Si 3.86 0.17 10.05; Si -2.19 -3.46 -9.99; Si -0.81 4.02 -9.99; Si -2.11 1.14 -10.55; Si 0.25 2.26 10.64; Si 2.77 1.14 -10.55; Si -2.26 -2.71 10.58; Si 0.26 -3.79 -10.48; Ti -3.46 -0.21 10.67; Si 1.64 3.69 -10.49; Si 1.55 5.14 10.08; Si -0.88 4.78 10.57; Ti -1.04 -5.92 -9.99; Si -1.13 -5.22 10.64; Ti 0.44 6.16 -10.59; Si 0.40 -0.03 -12.28; Si -0.86 2.59 -12.08; Ti -1.08 -1.38 12.42; Ti 1.56 -2.42 -12.25; Si -2.18 1.08 12.47; Si 2.71 1.08 12.47; Si 0.23 0.88 12.80; Si 1.36 -1.86 12.69; Ti -3.33 -2.42 -12.25; Si -2.09 -0.23 -12.76; Si 1.52 3.57 12.34; Si 0.14 -3.92 12.34; Si 2.79 -0.23 -12.76; Ti 1.60 2.16 -12.79; Si -4.49 -0.03 -12.28; Si -0.85 -2.94 -12.80; Si -2.24 -4.90 -12.08; Si -3.53 -1.86 12.69; Ti -0.90 3.25 12.88; Si 0.53 4.55 -12.80; Ti -2.28 -4.23 12.88; Ti 0.30 6.10 12.42; Ti 0.22 -5.33 -12.79; Si -1.15 -6.60 12.80"}, "run_times": ["relaxations with the learned potential PET-MAD, which propose the guest's sites, 4 runs (96 to 144 atoms): 224 to 419 s each on 16 vCPUs (AMD EPYC).", "r²SCAN relaxation, 33 runs (96 to 145 atoms): 132 to 693 s each on 8 vCPUs (AMD EPYC, Intel Xeon).", "r²SCAN single point, with a search for lower electronic states, in the DFT code, 3 runs (96 to 97 atoms): 451 to 560 s each on 8 vCPUs (AMD EPYC).", "PBEsol stresses of the perfect crystal, for its lattice, in the DFT code (6 atoms): 76 s on 16 vCPUs (AMD EPYC).", "PBEsol single point, with a search for lower electronic states, in the DFT code, 2 runs (96 to 97 atoms): 316 to 319 s each on 8 vCPUs (AMD EPYC).", "RPBE stresses of the perfect crystal, for its lattice, in the DFT code (6 atoms): 59 s on 16 vCPUs (AMD EPYC).", "RPBE single point, with a search for lower electronic states, in the DFT code, 2 runs (96 to 97 atoms): 223 to 255 s each on 8 vCPUs (AMD EPYC).", "r²SCAN single point, with a search for lower electronic states, in the DFT code (144 atoms): 857 s on 16 vCPUs (Intel Xeon).", "r²SCAN single point, with a search for lower electronic states, in the DFT code, 9 runs (144 to 145 atoms): 35 to 72 s each on one H200.", "PBEsol single point, with a search for lower electronic states, in the DFT code, 4 runs (144 to 145 atoms): 19 to 29 s each on one H200.", "RPBE single point, with a search for lower electronic states, in the DFT code, 4 runs (144 to 145 atoms): 19 to 31 s each on one H200.", "r²SCAN single point, with a search for lower electronic states, in the DFT code (145 atoms): 77 s on one H100.", "PBEsol single point, with a search for lower electronic states, in the DFT code (145 atoms): 31 s on one H100.", "RPBE single point, with a search for lower electronic states, in the DFT code (145 atoms): 33 s on one H100."]}